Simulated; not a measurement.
{"formula": "TiMo2Se4S2", "space_group": "P3m1", "property": "optical response and colour of a metal", "method": {"name": "r²SCAN+rVV10", "program": "dft", "known_error": "In our tests on 21 metals, its reflectance near 633 nm missed the measured one by 4 percentage points in the median, but by 19 to 28 in copper, TiN and AuAl₂, and in an earlier test by 38 in VN."}, "notes": ["The spectrum is that of independent particles, without local fields or spin–orbit coupling. The free electrons' damping isn't calculated, but taken as 0.1 eV. The transitions between bands are smeared by 0.1 eV, and their lifetimes, which would smooth peaks and dips, are left out.", "A reflectance is a flat surface's at normal incidence, and the colour is that of its mirror reflection in daylight. They and ε are means over polarisations. The film is free-standing and has that mean ε, and the sunlight is AM1.5G. The sphere is far smaller than the wavelength, and a value for a range is a mean over photon energy.", "Local fields would change ε most for light polarised perpendicular to its layers."], "caution": "Some of these results are doubtful; see the notes after them.", "values": {"unscreened_plasma_energy_of_free_electrons_eV": null, "polarisation_of_plasmon_and_onset": "none, as they are those of the mean ε", "lowest_plasmon_eV": null, "interband_onset_eV": null, "reflectance_percent": {"450 nm": 42, "550 nm": 41, "633 nm": 36, "650 nm": 36}, "permittivity_at_633_nm": {"ε1": 15, "ε2": 5.9}, "interband_ε2": {"0.5 eV": 0.2, "0.75 eV": 0.48, "1 eV": 0.64, "1.25 eV": 2.0, "1.5 eV": 3.3, "2 eV": 6.0, "3 eV": 13, "5 eV": 12}, "colour_CIELAB": {"L*": 69, "a*": -4, "b*": -2, "C*": 5}, "sunlight_absorbed_by_an_opaque_piece_percent": 63, "daylight_through_a_10_nm_film_percent": 36, "width_of_hyperbolic_range_eV": 0.0, "absorption_of_a_small_sphere_in_water_um2_per_um3": {"400 to 700 nm": 6.1, "700 to 1350 nm": 1.3}, "mean_interband_ε2_from_800_to_2500_nm": 1.2}, "structure": {"cell": {"a": 3.315, "c": 19.614}, "sites": [["Ti", "1a", 0, 0, 0], ["Mo", "1a", 0, 0, 0.348], ["Mo", "1b", "1/3", "2/3", 0.6791], ["Se", "1a", 0, 0, 0.595], ["Se", "1a", 0, 0, 0.7635], ["Se", "1b", "1/3", "2/3", 0.2637], ["Se", "1b", "1/3", "2/3", 0.4322], ["S", "1b", "1/3", "2/3", 0.0764], ["S", "1b", "1/3", "2/3", 0.9233]], "relaxed_in": "r²SCAN+rVV10", "starting_structure": "a calculated one from the Alexandria database"}, "ground_state": {"method": "r²SCAN+rVV10", "program": "dft", "energy_above_hull_meV_per_atom": 70, "magnetic_order": "none"}, "notes_on_the_results": {"notes": ["In this method it is a semimetal, whose few free carriers depend on how the Fermi level is smeared. Their plasma energy comes out about 0.6 eV (0.8 across c and 0.2 along c), which is too rough to count as a value, and the plasmon gets none either.", "Up to 8 eV, the mean ε₂ of the transitions between bands has local peaks of 14 at 2.8 eV and 15 at 4.2 eV. It is already over 1 at 0.3 eV, the lowest energy that is looked at, so no onset is given. But it falls under 1 higher up. Counting only energies below 5 eV, it stays there longest from 0.39 eV, and that stretch ends at 1.10 eV.", "At 633 nm, by axis, ε is 18 + 8.5i across c and 9.6 + 0.75i along c. Depending on the polarisation, it reflects 41% across c and 26% along c, a contrast of 15 points.", "Between 0.5 and 5 eV, a small sphere of it in water absorbs with its most prominent peak at 3.24 eV, where its cross-section for each volume is 16 μm² per μm³ and ε is 4.5 + 12i for the polarisation that absorbs most. By 5 eV that cross-section has risen further, to 44. The sphere's plasmon needs ε₁ near −3.5 and a small ε₂.", "From 4.30 eV to 5.40 eV, ε₁ is negative for one polarisation and positive for another, and that is the widest of several such stretches. But to count as hyperbolic it has to be larger in size than ε₂ in both, and no such range is 0.05 eV wide. Within that stretch it comes nearest at 5.16 eV, where ε is −2.3 + 9.0i across c and 4.8 + 16i along c.", "The remaining notes are on the crystal's structure and ground state.", "The ground state's bands, in r²SCAN+rVV10, touch or overlap only slightly, and that functional can close a real gap."]}, "run_times": {"this_property": ["r²SCAN+rVV10 single point with independent-particle optics (9 atoms, 441 k-points, 69 empty bands): 27 min on 4 vCPUs (AMD EPYC)."]}}